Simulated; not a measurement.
{"step": "Hf(NH2)I3* → HfI3* + NH2*", "face": "HfN(100)", "about": "Part of a network of reactions for the thermal atomic layer deposition of HfN on itself. The slab was cut from the crystal at rev-vdW-DF2's lattice (a = 4.529 Å), and is 6.9 Å thick, with its lowest 50% of atoms held and Hf and N outermost. In rev-vdW-DF2 it had the lowest surface energy of 6 endings with the film's own formula, of 6 low-index faces that aren't polar, each in its smallest cell. In rev-vdW-DF2's tests of this slab with Cl, CO and an adatom, a finer k-mesh than the energies' moved an energy of adsorption by up to 0.02 eV (1.1%), a wider cell (where the site was the same) by 0.01 eV (0.6%), and more held layers by 0.07 eV (3.0%), where the percentages are of those energies' mean size. Its low work function can bring the program's warning of density in the vacuum, but 7.5 Å more vacuum moved the energies of NH₃, NH₂ and Br by at most 0.001 eV (0.1% of their binding). Vibrations are taken on a rigid slab, so by the reduced mass the stretch of a bond to one of its N, other than H's, can be a quarter or more too low.", "method": "Plane-wave PAW DFT in our DFT code. rev-vdW-DF2 made the structures and vibrations, from starts that learned potentials proposed, and r²SCAN+rVV10, optB88-vdW and RPBE are single points on those structures. optB88-vdW is close kin to rev-vdW-DF2, so their agreement shows little, and RPBE has no dispersion, so it binds large fragments too weakly. A star marks what is adsorbed. Each fragment is alone in its cell on a clean face, where a film that grows is crowded and rough. Energies are electronic, with no zero-point energy unless they say so. The slab is Hf40N40, with its lowest 40 atoms held, in a cell of 1.03 nm² by 22.5 Å, with a dipole correction. Its k-mesh is 2×2 shifted for structures and 3×3 for energies, which are extrapolated from a Gaussian smearing of 0.2 eV. Each energy had a search for lower electronic states. rev-vdW-DF2's also tested for a magnet, and the other methods have spin only where it found one. Wavenumbers are with the slab held still, so by the reduced mass the stretch of a bond to one of its atoms is too low, by up to about half where that atom is much the lighter. Reactants and products are each at their lowest found, and apart, from runs that aren't among those timed here. Atoms count as bonded within 1.22 times the sum of their covalent radii plus 0.1 Å, and hollows of different stacking aren't told apart.", "search": "The learned potential PET-MAD began 18 scans and 40 guesses with the bonds half made, and refined the lowest, which it also tried at 24 other places. Another learned potential climbed from 32 copies of the lowest tops. DFT tried 1 of the lowest paths, and a lower one may exist. Moves between sites and conformers are taken to be faster than the step. One calculator jumped between all these structures, which is the likely cause of any warning on its trajectory's energy.", "known_errors": ["Against 15 barriers of small molecules on Ru, Rh, Ir and NiAl, derived from measurements (three are those of functionals that match molecular beams, one of them RPBE), the mean absolute error was 0.41 eV (46% of the mean size) in rev-vdW-DF2, 0.50 (55%) in r²SCAN+rVV10, 0.35 (39%) in optB88-vdW and 0.16 (18%) in RPBE. On average rev-vdW-DF2 put the 7 from the gas 0.56 eV (77%) too low, the 5 splittings on the surface 0.29 eV (31%) too low and the 3 recombinations 0.28 eV (22%) too high. In rev-vdW-DF2, 29 differences between them of over 0.2 eV (0.87 on average) were 58% off, and 86% had the right sign. So rev-vdW-DF2 missed our pass mark (0.2 eV and 25%, with differences under 50% off and 85% right in sign). RPBE met it. Trends between faces are barely tested. No measured case had a halogen, a precursor or a large ligand, or was on Mo or a silicide.", "In all 26 whole reactions that were checked against tabulated enthalpies (of metal halides, carbonyls and RuO₄), all four methods put the way from the gaseous precursor to the film too far uphill, by a mean 1.6 to 1.9 eV a molecule (47% to 57% of the mean size). Their spread doesn't show this error, and how it's shared among the steps is unknown.", "A random 162 steps were searched again on PET-MAD alone, about three times as hard and from another seed. In rev-vdW-DF2 its top was over 0.1 eV lower (about 14% of a typical barrier) in 24, and that much higher in 11. Only 10 of the lower ones were converged saddles that lead to the products, and those were at most 0.5 eV lower.", "As a test of the program alone, VASP made r²SCAN+rVV10 single points on the same structures for 1099 steps of smaller fragments without spin. Its barriers differed from our DFT code's by a mean 0.004 eV (0.6% of their mean size), and by at most 0.03."], "outcome": "The top is a saddle that was converged on DFT's forces, with a negative curvature along its mode. DFT relaxations from its two sides gave the structures before and after it. Those could stop at 0.05 eV/Å, so either may be a shelf and no true minimum.", "top_above_the_reactants_eV": {"rev-vdW-DF2": 1.43, "r²SCAN+rVV10": 1.49, "optB88-vdW": 1.4, "RPBE": 1.43, "range": "0.09 eV, 6% of their mean size (0.09 eV without RPBE)"}, "reaction_energy_eV": {"rev-vdW-DF2": 1.33, "r²SCAN+rVV10": 1.21, "optB88-vdW": 1.27, "RPBE": 1.19, "range": "0.14 eV, 11% of their mean size (0.12 eV without RPBE)", "signs": "agree"}, "rates": {"about": "By transition-state theory, at kT/h over the highest in free energy of the top and the two sides, with no tunnelling, diffusion or count of equivalent paths. Where two fragments meet, a constant is per site, and is to be multiplied by both coverages. The adsorbate's atoms vibrate harmonically on a rigid slab, with imaginary modes and those under 50 cm⁻¹ raised to that, which understates the entropy of what is loosely bound.", "°C": [200, 300, 400], "forward": {"rev-vdW-DF2_zero_point_change_to_the_top_eV": -0.02, "rev-vdW-DF2_prefactor_over_the_top_at_300_°C_per_s": "8.4e+12", "log10_rate_constant_per_s": {"rev-vdW-DF2": [-2.1, 0.5, 2.4], "r²SCAN+rVV10": [-2.7, 0.0, 2.0], "optB88-vdW": [-1.8, 0.8, 2.6], "RPBE": [-2.1, 0.5, 2.4], "range": [0.9, 0.8, 0.6], "range_without_RPBE": [0.9, 0.8, 0.6]}}, "backward": {"rev-vdW-DF2_zero_point_change_to_the_top_eV": -0.01, "rev-vdW-DF2_prefactor_over_the_top_at_300_°C_per_s": "4.2e+12", "log10_rate_constant_per_s": {"rev-vdW-DF2": [11.7, 11.8, 12.0], "r²SCAN+rVV10": [9.8, 10.3, 10.7], "optB88-vdW": [11.5, 11.7, 11.8], "RPBE": [10.2, 10.6, 10.9], "range": [1.9, 1.5, 1.3], "range_without_RPBE": [1.9, 1.5, 1.3]}}}, "in_rev-vdW-DF2": {"apart": {"Hf(NH2)I3*": "Hf to 4 Hf and 1 N; I to 1 Hf (×3); N to 1 Hf", "HfI3*": "Hf to 4 Hf and 1 N; I to 1 Hf (×3)", "NH2*": "N to 2 Hf"}, "along_the_path": {"before": {"eV_against_the_top_on_the_structures_mesh": -1.42, "parting_Hf1–N5_Å": 2.19, "bonded": "Hf to 4 Hf and 1 N; I to 1 Hf (×3); N to 1 Hf"}, "top": {"eV_against_the_top_on_the_structures_mesh": 0.0, "parting_Hf1–N5_Å": 3.21, "bonded": "Hf to 4 Hf and 1 N; I to 1 Hf (×3); N to 2 Hf"}, "after": {"eV_against_the_top_on_the_structures_mesh": -0.08, "parting_Hf1–N5_Å": 3.79, "bonded": "Hf to 4 Hf and 1 N; I to 1 Hf (×3); N to 2 Hf"}}, "at_the_top": {"bonds_to_the_slab_Å": {"Hf1–N(s)": [2.15], "Hf1–Hf(s)": [3.04, 3.1, 3.22, 3.25], "I2–Hf(s)": [3.03], "I3–Hf(s)": [3.02], "I4–Hf(s)": [2.94], "N5–Hf(s)": [2.29, 2.54]}, "own_bonds_Å": {"Hf1–I2": 2.84, "Hf1–I3": 2.85, "Hf1–I4": 2.87, "N5–H6": 1.03, "N5–H7": 1.03}, "bader_charge_e": -1.08, "bader_charges_e": {"Hf1": 1.37, "I2": -0.6, "I3": -0.62, "I4": -0.6, "N5": -1.28, "H6": 0.32, "H7": 0.33}, "work_function_eV": {"clean": 2.87, "with_it": 3.46}, "d_band_centre_of_the_bonded_atoms_when_clean_eV": 1.44, "largest_move_of_a_slab_atom_Å": 0.2, "wavenumbers_cm-1": "133i 30 35 46 59 64 76 80 91 115 133 155 162 229 387 542 686 750 1487 3320 3410", "structure_Å": "Hf1 0.00 0.00 2.15; I2 -1.29 -2.41 2.94; I3 0.89 2.58 2.96; I4 2.54 -1.09 2.94; N5 -3.15 0.56 1.89; H6 -3.45 1.34 2.49; H7 -3.04 -0.26 2.49; Hf(s) -0.84 -2.04 -0.03; Hf(s) 1.17 2.09 -0.01; Hf(s) -1.90 1.03 0.02; Hf(s) 2.24 -0.98 0.01; N(s) 0.18 0.03 0.00; Hf(s) -4.79 0.06 0.02"}}, "run_times": ["a search for a fragment's poses with the learned potential PET-MAD (87 atoms): 671 s on 16 vCPUs (Intel Xeon).", "a search for a step's saddles with the learned potential PET-MAD (87 atoms): 753 s on 16 vCPUs (AMD EPYC).", "rev-vdW-DF2 search for a saddle and its ends in our DFT code, with the learned potential PET-MAD choosing the steps (87 atoms): 526 s on 16 vCPUs (AMD EPYC).", "rev-vdW-DF2 relaxation of a slab in our DFT code (80 atoms): 41 s on 16 vCPUs (AMD EPYC).", "rev-vdW-DF2 single point on a slab in our DFT code, with a search for lower electronic states, 3 runs (80 to 87 atoms): 29 to 488 s each on 16 vCPUs (AMD EPYC).", "r²SCAN+rVV10 single point on a slab in our DFT code, with a search for lower electronic states, 2 runs (80 to 87 atoms): 228 to 399 s each on 16 vCPUs (AMD EPYC, Intel Xeon).", "optB88-vdW single point on a slab in our DFT code, with a search for lower electronic states, 2 runs (80 to 87 atoms): 112 to 164 s each on 16 vCPUs (AMD EPYC, Intel Xeon).", "RPBE single point on a slab in our DFT code, with a search for lower electronic states, 2 runs (80 to 87 atoms): 51 to 97 s each on 16 vCPUs (AMD EPYC, Intel Xeon).", "searches for saddles and their ends with a learned potential, and not DFT (87 atoms): 22 s on one shared H100.", "rev-vdW-DF2 force constants of an adsorbate by finite differences in our DFT code, 2 runs (87 atoms): 334 to 517 s each on 16 vCPUs (AMD EPYC, Intel Xeon)."]}